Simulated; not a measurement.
{"formula": "Ba2TaN3", "space_group": "Cmce", "property": "effective masses", "method": {"name": "r²SCAN without spin–orbit coupling or phonons, as the bare bands' conductivity masses, averaged over each edge's carriers at 300 K", "program": "The DFT code and BoltzTraP2 26.3.1", "known_error": "In our tests against HSE06 with spin–orbit coupling, r²SCAN's mean masses were 8% off for the electrons of 12 semiconductors and 13% off for the holes of nine, which were mostly too light."}, "notes": ["A carrier's mass is the harmonic mean over directions.", "The distance to the next band is the least at one k-point, among the states within 0.1 eV of the edge.", "Coordinates of k are in the reciprocal axes of the conventional cell.", "The remaining notes are on the crystal's structure and ground state.", "One of its competing phases is an azide, and r²SCAN makes azides too stable beside N₂. So an azide can seem stable though the real one would release energy by giving off N₂.", "The gap in r²SCAN is typically 20 to 30% too narrow, by our tests."], "values": {"electron_mass_mₑ": 0.84, "electron_masses_by_direction_mₑ": {"along a": 0.58, "along c": 0.74, "along b": 2.0}, "electron_density_of_states_mass_mₑ": 0.93, "effective_density_of_conduction_states_at_300_K_per_cm3": 2.2e+19, "conduction_bottom_at": "zone-boundary point k = (0, 1, 0)", "distance_to_the_next_conduction_band_eV": 0.22, "hole_mass_mₑ": 1.9, "hole_masses_by_direction_mₑ": {"along a": 1.1, "along c": 2.8, "along b": 3.6}, "hole_density_of_states_mass_mₑ": 2.3, "effective_density_of_valence_states_at_300_K_per_cm3": 8.8e+19, "valence_top_at": "Γ", "distance_to_the_next_valence_band_eV": 0.01}, "structure": {"cell": {"a": 6.17, "b": 11.915, "c": 13.298}, "sites": [["Ba", "8f", 0, 0.0541, 0.1401], ["Ba", "8f", 0, 0.1346, 0.5777], ["Ta", "8f", 0, 0.2474, 0.3351], ["N", "8e", 0.25, 0.2846, 0.25], ["N", "8f", 0, 0.0909, 0.3701], ["N", "8f", 0, 0.1579, 0.9514]], "relaxed_in": "r²SCAN", "starting_structure": "a guess, made by putting other elements into another crystal's structure, and relaxing or resizing it with learned potentials"}, "ground_state": {"method": "r²SCAN", "program": "dft", "energy_above_hull_meV_per_atom": 0, "magnetic_order": "none"}, "run_times": {"this_property": ["r²SCAN single point with band energies, 6 runs (24 atoms, 24 k-points): from 8 s (bands at 18 k-points) to 53 s (bands at 320 k-points) on 16 vCPUs (AMD EPYC), summing to 3.0 min.", "BoltzTraP2, band interpolation and Boltzmann transport (24 atoms, 11 bands, 438 irreducible k-points): 13 s on 4 vCPUs (AMD EPYC).", "Together these used 49 vCPU-minutes."]}}